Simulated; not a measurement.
{"formula": "CaCo0.75Mg0.25Si2O6", "space_group": "C2/c", "property": "random alloy", "of": {"alloy": "CaCo1-xMgxSi2O6", "x": 0.25}, "method": {"name": "r²SCAN+U (U = 2.3 eV on Co) on a special quasirandom cell of 120 atoms, at 0 K and without the entropy of mixing; the gap is HSE06's without spin–orbit coupling, from that cell's highest filled level to its lowest empty one", "program": "The DFT code, and icet 4.0 for the arrangement", "known_error": "In our tests on 44 magnetic insulators of 3d metals, HSE06 missed the measured gap, mostly an edge of absorption, by 0.7 eV on average, and was usually too wide."}, "notes": ["The gap is that of one small arrangement, whose outermost levels may lie on a few atoms, so it can differ in a larger cell.", "In our tests two codes' mixing energies differed by up to 1.3 meV per atom, which here would be 0.07 eV in the interaction parameter.", "r²SCAN+U can choose the wrong magnetic order for an end member, or give one to a crystal that really has none.", "The cell holds only 3 Mg atoms, so it is a rough stand-in for a random alloy.", "The distances are means over each shared site's 6 nearest atoms."], "values": {"band_gap_eV": 4.76, "mixing_energy_meV_per_atom": -0.1, "interaction_parameter_eV_per_shared_site": -0.004, "formation_energy_eV_per_atom": -2.985, "net_spin_moment_μB_per_atom": null, "mean_sizes_of_spin_moments_in_atomic_spheres_μB": {"Co": 2.63}, "density_g_per_cm3": 3.63, "volume_Å3_per_atom": 11.09, "volume_above_vegards_law_percent": 0.0, "mean_nearest_neighbour_distances_Å": {"Co–O": 2.1, "Mg–O": 2.08}}, "structure": {"cell": {"a": 9.799, "b": 8.938, "c": 5.262, "beta": 105.73}, "sites": [["Ca", "4e", 0, 0.201, 0.25], [{"Co": 0.75, "Mg": 0.25}, "4e", 0, 0.5924, 0.25], ["Si", "8f", 0.2131, 0.0929, 0.768], ["O", "8f", 0.1169, 0.4111, 0.1459], ["O", "8f", 0.1386, 0.2495, 0.6773], ["O", "8f", 0.1496, 0.0182, 0.0032]], "relaxed_in": "r²SCAN+U", "starting_structure": "one between the relaxed CaCoSi2O6 and CaMgSi2O6, both begun in the structure of CaCoSi2O6, which is a measured one from the Crystallography Open Database"}, "ground_state": {"method": "r²SCAN+U", "program": "dft", "energy_above_hull_meV_per_atom": 0}, "notes_on_the_results": {"notes": ["The cell's spins were started in the antiferromagnetic order that was found for CaCoSi2O6, with its ions' orbitals filled as in the end members. No other start was tried, so a lower state may exist, and a real alloy's spins may be disordered. The mixing energy is taken from each end member's own lowest state, which for CaMgSi2O6 has no moments.", "The cell's net moment of 0.02 μB per atom doesn't count as a value, since it depends on how this one arrangement shares the atoms between the two directions of spin.", "The structure is the supercell's average, in CaCoSi2O6's symmetry, and the atoms lie up to 0.03 Å from its sites. A learned potential took the relaxation's first steps, and DFT finished it.", "The formation energy is relative to fcc Ca, Co's fitted energy, hcp Mg, diamond Si and O₂'s fitted energy."]}, "run_times": {"this_property": ["r²SCAN+U single point, 9 runs (20 atoms): from 10 s to 34 s (both of those: 45 k-points, spin-polarised, light settings) on 4 vCPUs (AMD EPYC), summing to 3.1 min.", "r²SCAN+U single point, 13 runs (spin-polarised): from 6 s (20 atoms, 64 k-points, light settings) to 25 s (40 atoms, 84 k-points) on 16 vCPUs (AMD EPYC), summing to 2.3 min.", "r²SCAN+U search for the lowest filling of the orbitals, 2 runs (spin-polarised, light settings): 20 s (40 atoms, 6 k-points) and 79 s (20 atoms, 12 k-points) on 4 vCPUs (AMD EPYC).", "r²SCAN+U relaxation (20 atoms, 45 k-points, spin-polarised, 6 steps): 19 s on 16 vCPUs (AMD EPYC).", "r²SCAN+U single point with band energies, 2 runs (40 atoms, 84 k-points, spin-polarised): 35 s (bands at 21 k-points) and 60 s (bands at 67 k-points) on 16 vCPUs (AMD EPYC).", "The learned potential PET-MAD, first guess at the structure, which DFT may not use (20 atoms): 13 s on 4 vCPUs (Intel Xeon).", "r²SCAN single point (20 atoms, 45 k-points, spin-polarised): 16 s on 4 vCPUs (Intel Xeon).", "r²SCAN single point (20 atoms, 168 k-points): 8 s on 16 vCPUs (AMD EPYC).", "r²SCAN relaxation (20 atoms, 45 k-points, 5 steps): 8 s on 16 vCPUs (AMD EPYC).", "r²SCAN single point with band energies, 2 runs (20 atoms, 168 k-points): 7 s (bands at 6 k-points) and 14 s (bands at 105 k-points) on 16 vCPUs (AMD EPYC).", "The learned potential PET-OMat, relaxations of the shaken end members, with the choice of their supercell (120 atoms): 58 s on 4 vCPUs (AMD EPYC).", "icet and the learned potential PET-OMat, search for a special quasirandom structure, and its relaxation to start DFT from (120 atoms): 42 s on 4 vCPUs (Intel Xeon).", "r²SCAN+U relaxation (120 atoms, 12 k-points, spin-polarised, 5 steps): 3.8 min on 16 vCPUs (AMD EPYC).", "r²SCAN+U single point (120 atoms, 36 k-points, spin-polarised): 7.7 min on 16 vCPUs (AMD EPYC).", "r²SCAN+U single point with band energies, 2 runs (120 atoms, 36 k-points, spin-polarised): 13 min (bands at 38 k-points) and 15 min (bands at 51 k-points) on 16 vCPUs (AMD EPYC).", "HSE06 single point with band energies (120 atoms, 4 k-points, bands at 2 k-points, spin-polarised): 5.8 min on 32 vCPUs (AMD EPYC).", "Together these used 15 vCPU-hours.", "Its runs, timed or not, include those on its pure end members."]}}